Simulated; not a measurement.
{"reaction": "[In(H₂O)₆]³⁺ + C₂H₄NO₂⁻ ⇌ [In(C₂H₄NO₂)(H₂O)₄]²⁺ + 2 H₂O", "what": "Binding of C₂H₄NO₂⁻, to give In(III) with 1 × glycinate, at a net charge of +2", "ligand": {"name": "glycinate", "as_a_neutral_molecule": "C₂H₅NO₂", "SMILES_without_its_movable_protons,_and_with_its_donors_numbered": "[NH2:1]CC([O-:2])=[O:3]"}, "about": "An equilibrium in water at 25 °C and infinite dilution, of the sort that decides what wet etches, cleans and polishes dissolve and keep in solution. A complex here has one central atom, and is given in its lowest form found, with whatever number of bound waters that has. Ions and ligands are crossed to fill series, so many of these species would really precipitate, polymerise or react further, or form too slowly to be seen, and none of that is considered.", "series": ["Binding of C₂H₄NO₂⁻, to give M(III) with 1 × glycinate, at a net charge of +2", "Binding of L, with a charge of −1, to give In(III) with 1 × L, at a net charge of +2", "Binding of C₂H₄NO₂⁻, to give In(III) with n × glycinate, at a net charge of +3 − n"], "method": {"solvent": "There are two models of the water, both inside a continuum. The fuller one gives each solute 12 explicit outer waters, beyond any that are bound to its centre. The other has no outer waters. The continuum has no hydrogen bonds, and hydrates small or highly charged ions too weakly, so without outer waters a reaction that neutralises charge is often too favourable by many powers of ten.", "structures": "The learned potential OrbMol-v2, with a cheap continuum and corrections from DFT, searched the number of bound waters, the donors, the protons' places, the shape and the conformation. The lowest forms were then relaxed in B3LYP-D4 by PySCF, in C-PCM water with SMD's radii, with def2-SVP on H to F, def2-TZVP on heavier atoms (less the main groups' f functions), and diffuse functions on N, chalcogens and halogens. They were ranked by their free energy in ωB97M-V, the main method, less 8 kJ/mol for each bound water, which is our estimate of its gain from outer waters. The lowest was given outer waters, as were any close second and any likely form with one or two more bound waters, which may last only among outer ones. The lowest of those was then taken, by that method and the potential's vibrations, or by DFT's own where those were in doubt. It's used in every method. The model with no outer waters uses the form from which that cluster was begun, which needn't be its own lowest. Except under its clusters, a species is described below as it is with no outer waters.", "outer_waters": "The learned potential searched about 250 arrangements of the outer waters on that form, and B3LYP-D4 relaxed the whole of the likeliest cluster in which the solute keeps its protons and ligands. Its vibrations are from one-sided differences of DFT's forces, less the potential's estimate of their anharmonic error. A solute X has the chemical potential of X(H₂O)₁₂, less that of (H₂O)₁₂ at a twelfth of the liquid's concentration. One minimum so stands for the liquid's many arrangements. Bound waters may come off as it relaxes, which leaves more than 12 outer ones, and those further ones are subtracted at water's own chemical potential. The solute's conformation isn't searched again among the waters, so it may keep an inner hydrogen bond that they would really open. A free ligand, or an ion with only water's ligands, usually has the mean of two or three independent searches. Any CCSD(T) value with outer waters is ωB97M-V's, plus what CCSD(T) changes in the reaction without them, in which each proton is for this counted as H₃O⁺ less H₂O. There is none if a species has another form among the waters.", "free_energies": "All methods share the terms for nuclear motion: a rigid rotor with B3LYP-D4's unscaled harmonic vibrations, from differences of its forces, with Grimme's free-rotor entropy for modes under about 100 cm⁻¹. Small imaginary wavenumbers, which waters' nearly free turns often give, count as real. The terms include the spin's multiplicity and the symmetry number, which for a complex and its clusters is that of its donors on the nearest ideal polyhedron, halved if it's chiral and its ligand isn't. A linear complex has the whole molecule's, if that is larger. Other forms, conformers and orbital degeneracy aren't counted. Solutes are at 1 mol/L, and water is the pure liquid.", "energies": "Final energies are single points by PySCF, in the def2-TZVPD basis with density fitting, in SMD's continuum of water at 25 °C, with SMD18's radii for Br and I and at least 2 Å for each metal. Elements past Kr have def2's scalar-relativistic core potentials, and there is no other relativity, no spin–orbit coupling and no counterpoise correction. The second continuum is C-PCM, with 1.2 times the van der Waals radii (1.32 Å for H, and at least 2.4 Å for metals) and no surface tensions. The values in a vacuum are on the same structures. There most ions with two or more negative charges don't bind their last electrons, which only the basis holds in. CCSD(T) is a composite estimate of its basis limit in a vacuum, with ωB97M-V's solvation energy added: Hartree–Fock in quadruple zeta, MP2's correlation extrapolated from triple and quadruple zeta (both by PySCF), and Psi4's DLPNO-CCSD(T) less its local MP2 in triple zeta, with its normal cut-offs, but for a tight one on pairs and looser ones on triples. The bases are jun-cc-pV(n+d)Z for H, B to F and Al to Cl, cc-pwCVnZ for the d block, and aug-cc-pwCVnZ less its highest diffuse shell for the heavier p block, with core potentials from Cu on. The d block's outer cores and the heavier p block's d shells are correlated, and other cores are frozen. On 14 small reactions of ours, the local approximation was 0.014 eV (0.6% of their mean size) from canonical CCSD(T) on average, and at most 0.04 eV (3%), and bound every complex a little too weakly.", "water": "With outer waters, a water molecule's chemical potential is the step from (H₂O)₁₂ to (H₂O)₁₃, by the means of about 16 searches of each. Without them, it's that of one molecule in the continuum, at 55.34 mol/L.", "properties": "Charges, spins and Wiberg's bond orders are of ωB97M-V's orbitals in SMD, in intrinsic atomic orbitals that are built on the free atoms' Hartree–Fock orbitals. The frontier levels are that calculation's too, where the lowest empty one is often a diffuse state, and the dipole is about the centre of mass.", "tests": "Of 464 species that were searched again with twice the starts, 13 came out over 14 kJ/mol lower with outer waters, which is 2.5 powers of ten in a constant, and 13 as much higher. The largest fall was 25 kJ/mol. Of 925 searches of outer waters on ions that had several, 1 ended over 25 kJ/mol above their middle one, or the lower of two. Such a stray is left out, but wouldn't be noticed in a complex with a ligand, which nearly always has only one. In 189 reactions with no outer waters, ωB97M-V/def2-QZVPPD was 2.9 kJ/mol from the main method on average (4.2% of their free energies' mean size). In 189 reactions with no outer waters, ωB97M-V by Psi4 was 0.9 kJ/mol from the main method on average (1.3% of their free energies' mean size).", "runs": "The runs below include those on rival forms, whose warnings needn't apply to the forms that are used."}, "results": [{"model": "with 12 outer waters", "equation": "[In(H₂O)₆]³⁺ + C₂H₄NO₂⁻ ⇌ [In(C₂H₄NO₂)(H₂O)₄]²⁺ + 2 H₂O", "known_error": "Against 553 binding constants that were measured, or follow from measured constants, ωB97M-V's values with 12 outer waters were 2.5 powers of ten off on average (50% of their mean size), with a mean error of +1.8. The other methods' average misses were: PBE0-D3(BJ) 3.3, r²SCAN-D4 2.9, CCSD(T) 2.5 (on 131). Between like-charged cases that differ only in the ion or the ligand, the 2741 changes were off by 67% of their measured mean size, and 92% of the 1754 of a power of ten or more had the right sign. Within one oxidation state, the 2708 changes were off by 67% of their measured mean size, and 92% of the 1736 of a power of ten or more had the right sign. The check of ωB97M-V, whose marks were 2 powers of ten, 50% and 85%, was missed. For the 172 with a ligand that we class, like this one, as binding by two donors, the mean error was +2.3, with a standard deviation of 1.8. For the 51 with this case's charges, the mean error was +0.3, with a standard deviation of 2.1. For the 17 with this ion, the mean error was +0.4, with a standard deviation of 2.4. For the 20 with this ligand, the mean error was +0.5, with a standard deviation of 1.9.", "scatter": "Independent searches of one solute's outer waters scatter by about 6 kJ/mol, which here is a standard deviation of about 1.4 in the value.", "log₁₀ K of binding": {"ωB97M-V": 9.1, "PBE0-D3(BJ)": 9.5, "r²SCAN-D4": 7.6, "CCSD(T)": 10.9}, "agreement": "The 4 methods agree in sign, and span 3.3, or 36% of ωB97M-V's value. They share the structures and the model of the water, whose errors aren't in that spread."}, {"model": "with no outer waters", "equation": "[In(H₂O)₆]³⁺ + C₂H₄NO₂⁻ ⇌ [In(C₂H₄NO₂)(H₂O)₄]²⁺ + 2 H₂O", "known_error": "Against 553 binding constants that were measured, or follow from measured constants, ωB97M-V's values with no outer waters were 9.3 powers of ten off on average (185% of their mean size), with a mean error of +9.3. The other methods' average misses were: PBE0-D3(BJ) 10.0, r²SCAN-D4 10.1, LC-ωPBE-D3(BJ) 10.4, CCSD(T) 9.1 (on 188). Between like-charged cases that differ only in the ion or the ligand, the 2741 changes were off by 121% of their measured mean size, and 93% of the 1754 of a power of ten or more had the right sign. Within one oxidation state, the 2708 changes were off by 120% of their measured mean size, and 93% of the 1736 of a power of ten or more had the right sign. The check of ωB97M-V, whose marks were 2 powers of ten, 50% and 85%, was missed. For the 172 with a ligand that we class, like this one, as binding by two donors, the mean error was +9.8, with a standard deviation of 4.6. For the 51 with this case's charges, the mean error was +10.5, with a standard deviation of 5.4. For the 17 with this ion, the mean error was +11.2, with a standard deviation of 5.1. For the 20 with this ligand, the mean error was +7.0, with a standard deviation of 3.0.", "log₁₀ K of binding": {"ωB97M-V": 19.6, "PBE0-D3(BJ)": 20.7, "r²SCAN-D4": 19.9, "LC-ωPBE-D3(BJ)": 20.9, "CCSD(T)": 21.5}, "agreement": "The 5 methods agree in sign, and span 1.9, or 10% of ωB97M-V's value. They share the structures and the model of the water, whose errors aren't in that spread.", "in_another_continuum": {"ωB97M-V in C-PCM": 28.6}}], "free_energy's_parts_kJ_per_mol": {"ωB97M-V energy in a vacuum": -1244.9, "ωB97M-V SMD solvation": 1144.7, "B3LYP-D4 nuclear motion, with spin and symmetry": -11.8, "total with no outer waters": -112.1, "ωB97M-V change to the model with outer waters": 60.2, "total with 12 outer waters": -51.9}, "species": [{"species": "[In(H₂O)₆]³⁺", "spin": "singlet", "coordination_number": 6, "shape": "octahedral", "bonds_to_the_centre": [{"donor": "H₂O", "B3LYP-D4_lengths_Å": [2.191, 2.192, 2.193, 2.193, 2.197, 2.199], "ωB97M-V_bond_orders": [0.33, 0.33, 0.33, 0.33, 0.33, 0.33]}], "ωB97M-V_charges_e": {"In": 1.79, "H₂O, on average": 0.2}, "most_positive_proton": {"on": "O", "ωB97M-V_charge_e": 0.451, "B3LYP-D4_bond_length_Å": 0.974}, "ωB97M-V_levels_eV": {"highest filled": -13.05, "lowest empty": -0.287}, "ωB97M-V_dipole_D": 6.04, "ωB97M-V_SMD_solvation_energy_kJ_per_mol": -1974.4, "CCSD_T1_diagnostic": 0.0109, "B3LYP-D4_zero_point_energy_kJ_per_mol": 389.9, "symmetry_number": 24, "searched": {"relaxations by the learned potential": 264, "constitutions ranked by DFT": 9, "forms that DFT began to relax": 6}, "other_forms": [{"form": "[In(H₂O)₇]³⁺", "spin": "singlet", "shape": "capped trigonal prismatic", "donors": {"H₂O": 7}, "free_energy_above_it_with_no_outer_waters_kJ_per_mol": {"ωB97M-V": 15.3, "PBE0-D3(BJ)": 21.7, "r²SCAN-D4": 11.4, "LC-ωPBE-D3(BJ)": 23.9}}, {"form": "[In(H₂O)₈]³⁺", "spin": "singlet", "shape": "square antiprismatic", "donors": {"H₂O": 8}, "free_energy_above_it_with_no_outer_waters_kJ_per_mol": {"ωB97M-V": 23.5, "PBE0-D3(BJ)": 35.5, "r²SCAN-D4": 18.6, "LC-ωPBE-D3(BJ)": 40.1}}], "forms_compared_with_outer_waters": {"about": "Each is from its own search, and as DFT left it. Their free energies are by ωB97M-V and the learned potential's vibrations, and are unsure by about 10 kJ/mol. ", "forms": [{"form": "[In(H₂O)₆]³⁺", "spin": "singlet", "shape": "octahedral", "donors": {"H₂O": 6}, "free_energy_kJ_per_mol": 0}, {"form": "[In(H₂O)₈]³⁺", "spin": "singlet", "shape": "dodecahedral", "donors": {"H₂O": 8}}]}, "its_clusters_with_outer_waters": [{"hydrogen_bonds_given_to_the_outer_waters": 12, "hydrogen_bonds_taken_from_them": 3, "ωB97M-V_charge_on_them_e": 0.91, "B3LYP-D4_bonds_to_the_centre_Å": {"H₂O": [2.196, 2.199, 2.2, 2.203, 2.204, 2.215]}, "ωB97M-V_chemical_potential_less_that_with_no_outer_waters_kJ_per_mol": -68.6}, {"hydrogen_bonds_given_to_the_outer_waters": 12, "hydrogen_bonds_taken_from_them": 2, "ωB97M-V_charge_on_them_e": 0.98, "B3LYP-D4_bonds_to_the_centre_Å": {"H₂O": [2.168, 2.185, 2.198, 2.198, 2.219, 2.233]}, "ωB97M-V_chemical_potential_less_that_with_no_outer_waters_kJ_per_mol": -74.7}]}, {"species": "C₂H₄NO₂⁻", "spin": "singlet", "most_positive_proton": {"on": "N", "ωB97M-V_charge_e": 0.298, "B3LYP-D4_bond_length_Å": 1.021}, "ωB97M-V_most_negative_donor's_charge_e": -0.8, "ωB97M-V_levels_eV": {"highest filled": -9.152, "lowest empty": 1.204}, "ωB97M-V_dipole_D": 8.14, "ωB97M-V_SMD_solvation_energy_kJ_per_mol": -314.9, "CCSD_T1_diagnostic": 0.0159, "B3LYP-D4_zero_point_energy_kJ_per_mol": 174.2, "symmetry_number": 1, "searched": {"relaxations by the learned potential": 132, "constitutions ranked by DFT": 1, "forms that DFT began to relax": 1}, "its_clusters_with_outer_waters": [{"hydrogen_bonds_given_to_the_outer_waters": 0, "hydrogen_bonds_taken_from_them": 6, "ωB97M-V_charge_on_them_e": -0.44, "ωB97M-V_chemical_potential_less_that_with_no_outer_waters_kJ_per_mol": -21.5}, {"hydrogen_bonds_given_to_the_outer_waters": 0, "hydrogen_bonds_taken_from_them": 6, "ωB97M-V_charge_on_them_e": -0.46, "ωB97M-V_chemical_potential_less_that_with_no_outer_waters_kJ_per_mol": -17.7}, {"hydrogen_bonds_given_to_the_outer_waters": 0, "hydrogen_bonds_taken_from_them": 5, "ωB97M-V_charge_on_them_e": -0.42, "ωB97M-V_chemical_potential_less_that_with_no_outer_waters_kJ_per_mol": -10.9}]}, {"species": "[In(C₂H₄NO₂)(H₂O)₄]²⁺", "spin": "singlet", "coordination_number": 6, "shape": "octahedral", "opposite_each_other": ["H₂O and H₂O", "H₂O and amine N of C₂H₄NO₂", "H₂O and carboxyl O of C₂H₄NO₂"], "bonds_to_the_centre": [{"donor": "carboxyl O of C₂H₄NO₂", "B3LYP-D4_lengths_Å": [2.143], "ωB97M-V_bond_orders": [0.4]}, {"donor": "amine N of C₂H₄NO₂", "B3LYP-D4_lengths_Å": [2.23], "ωB97M-V_bond_orders": [0.38]}, {"donor": "H₂O", "B3LYP-D4_lengths_Å": [2.208, 2.214, 2.237, 2.238], "ωB97M-V_bond_orders": [0.32, 0.31, 0.3, 0.3]}], "ωB97M-V_charges_e": {"In": 1.69, "C₂H₄NO₂": -0.45, "H₂O, on average": 0.19}, "most_positive_proton": {"on": "O", "ωB97M-V_charge_e": 0.449, "B3LYP-D4_bond_length_Å": 0.974}, "ωB97M-V_levels_eV": {"highest filled": -10.42, "lowest empty": -0.039}, "ωB97M-V_dipole_D": 22.48, "ωB97M-V_SMD_solvation_energy_kJ_per_mol": -1083.1, "CCSD_T1_diagnostic": 0.014, "B3LYP-D4_zero_point_energy_kJ_per_mol": 443.0, "symmetry_number": 1, "searched": {"relaxations by the learned potential": 704, "constitutions ranked by DFT": 87, "forms that DFT began to relax": 22}, "other_forms": [{"form": "[In(C₂H₄NO₂)(H₂O)₅]²⁺", "spin": "singlet", "shape": "capped trigonal prismatic", "donors": {"amine N of C₂H₄NO₂": 1, "carboxyl O of C₂H₄NO₂": 1, "H₂O": 5}, "free_energy_above_it_with_no_outer_waters_kJ_per_mol": {"ωB97M-V": 15.8, "PBE0-D3(BJ)": 21.8, "r²SCAN-D4": 12.7, "LC-ωPBE-D3(BJ)": 24.0}}, {"form": "[In(C₂H₅NO₂)(OH)(H₂O)₄]²⁺", "spin": "singlet", "shape": "octahedral", "donors": {"carboxyl O of C₂H₅NO₂": 1, "OH": 1, "H₂O": 4}, "the_ligands'_movable_protons_are_on": {"amine N": 1}, "free_energy_above_it_with_no_outer_waters_kJ_per_mol": {"ωB97M-V": 16.0, "PBE0-D3(BJ)": 15.7, "r²SCAN-D4": 6.5, "LC-ωPBE-D3(BJ)": 20.4}}], "B3LYP-D4_harmonic_wavenumbers_cm⁻¹": "31 41 58 66 72 79 92 95 105 110 120 133 136 145 243 292 307 346 355 378 449 461 462 472 485 518 580 614 638 643 652 670 730 909 942 1066 1093 1161 1317 1344 1367 1423 1570 1572 1573 1578 1584 1663 3086 3152 3477 3543 3717 3720 3722 3725 3790 3794 3796 3798", "B3LYP-D4_atoms_Å": "In 0.000 0.000 0.000; N 1.075 -1.825 -0.700; C 1.919 -2.336 0.402; C 1.518 -1.815 1.788; O 1.998 -2.366 2.782; O 0.726 -0.795 1.853; H 0.373 -2.520 -0.972; H 1.637 -1.637 -1.535; H 1.913 -3.433 0.426; H 2.956 -2.007 0.237; O -1.956 -1.069 0.195; O -1.003 1.703 0.985; O 1.782 1.325 -0.276; O -0.715 0.648 -1.992; H -0.708 2.587 0.704; H -2.268 -1.179 1.110; H -1.063 1.557 -2.025; H 2.207 1.604 0.554; H 1.624 2.139 -0.785; H -0.063 0.581 -2.713; H -2.697 -0.674 -0.297; H -1.974 1.704 0.916", "forms_compared_with_outer_waters": {"about": "Each is from its own search, and as DFT left it. Their free energies are by ωB97M-V and the learned potential's vibrations, and are unsure by about 10 kJ/mol. ", "forms": [{"form": "[In(C₂H₄NO₂)(H₂O)₄]²⁺", "spin": "singlet", "shape": "octahedral", "donors": {"amine N of C₂H₄NO₂": 1, "carboxyl O of C₂H₄NO₂": 1, "H₂O": 4}, "free_energy_kJ_per_mol": 0}, {"form": "[In(C₂H₄NO₂)(H₂O)₅]²⁺", "spin": "singlet", "shape": "capped trigonal prismatic", "donors": {"amine N of C₂H₄NO₂": 1, "carboxyl O of C₂H₄NO₂": 1, "H₂O": 5}, "free_energy_kJ_per_mol": 19}]}, "its_clusters_with_outer_waters": [{"hydrogen_bonds_given_to_the_outer_waters": 9, "hydrogen_bonds_taken_from_them": 1, "ωB97M-V_charge_on_them_e": 0.68, "B3LYP-D4_bonds_to_the_centre_Å": {"carboxyl O of C₂H₄NO₂": [2.182], "amine N of C₂H₄NO₂": [2.25], "H₂O": [2.191, 2.196, 2.206, 2.228]}, "ωB97M-V_chemical_potential_less_that_with_no_outer_waters_kJ_per_mol": -46.2}], "the_first_cluster's_B3LYP-D4_atoms_Å": "In 0.000 0.000 0.000; N 1.042 -1.913 -0.561; C 1.535 -2.588 0.655; C 1.675 -1.663 1.869; O 2.331 -2.055 2.840; O 1.060 -0.527 1.833; H 0.375 -2.515 -1.059; H 1.812 -1.702 -1.201; H 0.813 -3.366 0.946; H 2.501 -3.078 0.477; O -1.811 -1.190 0.517; O -1.067 1.638 0.988; O 1.714 1.241 -0.626; O -0.941 0.518 -1.915; H -0.753 2.569 0.743; H -2.595 -0.615 0.321; H -0.360 1.072 -2.499; H 1.989 1.944 0.026; H 1.522 1.693 -1.493; H -1.409 -0.182 -2.449; H -1.861 -1.990 -0.087; H -2.020 1.577 0.745; O 1.831 1.593 3.375; H 1.519 0.779 2.910; H 1.069 1.901 3.888; O -0.162 4.035 0.460; H -0.174 4.266 -0.494; H 0.782 3.874 0.686; O -1.615 -3.163 -1.229; H -1.911 -2.669 -2.027; H -2.172 -3.974 -1.174; O 2.322 3.093 1.200; H 3.205 3.491 1.233; H 2.191 2.611 2.063; O -2.358 -1.361 -3.173; H -2.247 -1.490 -4.127; H -3.319 -1.164 -3.030; O -3.110 -5.472 -0.956; H -3.075 -6.058 -1.729; H -4.057 -5.307 -0.821; O -6.209 0.749 0.303; H -6.590 -0.143 0.302; H -6.714 1.231 -0.372; O 0.830 2.219 -2.953; H 0.483 3.133 -2.834; H 1.335 2.200 -3.800; O 2.247 2.163 -5.301; H 1.877 1.556 -5.962; H 3.162 1.864 -5.182; O -4.992 -0.886 -2.630; H -5.115 -0.484 -1.753; H -5.428 -0.272 -3.242; O -0.227 4.674 -2.280; H -1.123 4.849 -2.610; H 0.281 5.471 -2.504; O -3.505 0.839 -0.038; H -4.484 0.831 0.098; H -3.373 0.989 -0.987"}], "run_times": ["a search by a learned potential (OrbMol-v2, with a cheap continuum), with single points by B3LYP-D4 in C-PCM water in PySCF, 5 runs (3 to 28 atoms): 18 to 749 s each on 8 vCPUs (AMD EPYC).", "relaxation of the likeliest forms by B3LYP-D4 in C-PCM water, in PySCF, 6 runs (19 to 28 atoms): 99 to 1,032 s each on 8 vCPUs (AMD EPYC, Intel Xeon).", "a search by a learned potential (OrbMol-v2, with a cheap continuum), with single points and forces by B3LYP-D4 in C-PCM water in PySCF, 3 runs (25 to 28 atoms): 411 to 812 s each on 8 vCPUs (AMD EPYC, Intel Xeon).", "relaxation of the likeliest forms by B3LYP-D4 in C-PCM water, in PySCF, 2 runs (3 to 9 atoms): 17 to 30 s each on 4 vCPUs (AMD EPYC).", "vibrations by B3LYP-D4 in C-PCM water, in PySCF, 2 runs (3 to 9 atoms): 5 to 64 s each on 4 vCPUs (AMD EPYC, Intel Xeon).", "def2-TZVPD single points in PySCF, in four functionals in SMD water, and in ωB97M-V also in C-PCM and a vacuum, 13 runs (3 to 25 atoms): 11 to 1,316 s each on 4 vCPUs (AMD EPYC, Intel Xeon).", "vibrations by B3LYP-D4 in C-PCM water, in PySCF, 6 runs (19 to 25 atoms): 238 to 818 s each on 16 vCPUs (AMD EPYC, Intel Xeon).", "a search of outer waters by a learned potential (OrbMol-v2, with a cheap continuum), 9 runs (45 to 61 atoms): 724 to 1,776 s each on 32 vCPUs (AMD EPYC, Intel Xeon).", "relaxation with outer waters by B3LYP-D4 in C-PCM water, in PySCF, 9 runs (45 to 61 atoms): 525 to 1,478 s each on 16 vCPUs (AMD EPYC, Intel Xeon).", "def2-TZVPD single points in PySCF, in three functionals in SMD water, 5 runs (45 to 55 atoms): 602 to 1,727 s each on 16 vCPUs (AMD EPYC).", "def2-TZVPD single points in PySCF, in three functionals in SMD water, 4 runs (58 to 61 atoms): 846 to 1,137 s each on 32 vCPUs (AMD EPYC, Intel Xeon).", "vibrations with outer waters by B3LYP-D4 in C-PCM water, in PySCF, 10 runs (45 to 58 atoms): 1,414 to 2,257 s each on 32 vCPUs (AMD EPYC, Intel Xeon).", "def2-TZVPD single points in PySCF, in four functionals in SMD water, and in ωB97M-V also in C-PCM and a vacuum (28 atoms): 697 s on 8 vCPUs (AMD EPYC)."]}